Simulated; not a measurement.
{"formula": "C12H30I4N2", "space_group": "C2/m", "property": "Bader charges", "method": {"name": "r²SCAN+rVV10, with Bader's analysis of the density", "program": "our DFT code", "known_error": "In our tests on over 100 crystals, our DFT code's and VASP's mean charges of an element differed by 0.01 e in the median, and by about 0.3 e at most, in perchlorates, where our DFT code's match a calculation with all the electrons."}, "notes": ["Sites are numbered by element in the order of the structure's list, and are given only where an element's atoms differ by 0.05 e or more.", "A Bader charge is not an oxidation state: in a salt it's usually smaller, and in an alloy it also counts how the atoms share the space.", "Our own script averages the atoms' charges, and gives any maximum of the density on a bond between two like atoms of a non-metal or metalloid to those atoms.", "The values leave out spin–orbit coupling.", "The remaining notes are on the crystal's structure and ground state.", "In a crystal of molecules, the gap in r²SCAN+rVV10 was typically 35 to 45% narrower than by G₀W₀ in our tests.", "With spin–orbit coupling a gap in r²SCAN+rVV10 is usually too narrow, so it needn't be nearer the real one than the gap without."], "structure": {"cell": {"a": 25.712, "b": 7.533, "c": 5.627, "beta": 101.28}, "sites": [["C", "4i", 0.0283, 0, 0.071], ["C", "4i", 0.0686, 0, 0.9044], ["C", "4i", 0.1235, 0, 0.0612], ["C", "4i", 0.2191, 0, 0.1174], ["C", "8j", 0.1684, 0.1611, 0.7737], ["H", "4i", 0.2529, 0, 0.0268], ["H", "8j", 0.0347, 0.1172, 0.1886], ["H", "8j", 0.0623, 0.1178, 0.7883], ["H", "8j", 0.1293, 0.1186, 0.1756], ["H", "8j", 0.1333, 0.158, 0.6305], ["H", "8j", 0.1677, 0.2789, 0.8853], ["H", "8j", 0.204, 0.1589, 0.6957], ["H", "8j", 0.2193, 0.1188, 0.2279], ["N", "4i", 0.1693, 0, 0.9289], ["I", "4i", 0.3246, 0, 0.6703], ["I", "4i", 0.4481, 0, 0.5522]], "relaxed_in": "r²SCAN+rVV10", "starting_structure": "a measured one from the Crystallography Open Database"}, "values": {"mean_charges_e": {"C": 0.16, "H": 0.06, "N": -1.05, "I": -0.37}, "charges_of_unlike_sites_e": {"C1": 0.02, "C2": 0.02, "C3": 0.24, "C4": 0.22, "C5": 0.23, "H1": 0.08, "H2": 0.01, "H3": 0.02, "H4": 0.06, "H5": 0.06, "H6": 0.09, "H7": 0.07, "H8": 0.07, "I1": -0.61, "I2": -0.14}, "mean_basin_volumes_Å3": {"C": 8.6, "H": 6.5, "N": 7.3, "I": 50.7}}, "ground_state": {"method": "r²SCAN+rVV10", "program": "our DFT code", "energy_above_hull_meV_per_atom": 84, "magnetic_order": "none"}, "notes_on_the_results": {"notes": ["The basins leave out 4% of the cell, where the density is under 0.001 electrons per bohr³.", "The remaining notes are on the crystal's structure and ground state.", "Its volume ends 5% smaller than in the measured structure from which it began. The calculation leaves out thermal and zero-point expansion."]}, "run_times": {"this_property": ["Our DFT code, r²SCAN+rVV10 single point with Bader charges (48 atoms, 80 k-points): 24 s on 16 vCPUs (AMD EPYC)."]}}